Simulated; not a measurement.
{"formula": "Sr2CaNi9", "space_group": "R-3m", "property": "magnetocrystalline anisotropy and orbital moments", "method": {"name": "r²SCAN with spin–orbit coupling, in the projected form, by second variation, summed by tetrahedra, without the spins' canting", "program": "dft", "known_error": "On 20 ferromagnetic metals in our tests, given their measured structures and orders, it had the measured easy direction for 16 and the anisotropy constant within a factor of two for 10, but another order can reverse its sign. r²SCAN has no unique form for spins that can tilt. On 60 random magnets with small cells, in the DFT code but with smearing, older PAW data and coarser k-meshes, the spin–orbit part in its multicollinear form, which we trust less, differed from the projected form's by a median of 21%, and had the other sign for 6."}, "notes": ["These values belong to the calculated collinear order, which may well not be the real one, and another order would have others.", "The anisotropy field is 2K/M, the magnetic hardness is √(K/μ₀M²), and the bound on the energy product is for a coercivity as large as that field.", "The anisotropy is for 0 K, and includes the dipolar energy. We haven't tested the orbital moments against measurements.", "An element's sites are numbered as they come in the structure.", "The remaining notes are on the crystal's structure and ground state.", "r²SCAN can give a metal moments that are too large, or that the real one lacks, and can choose the wrong order."], "caution": "The crystal's structure or ground state is in some doubt; see the notes after the results.", "structure": {"cell": {"a": 5.028, "c": 24.648}, "sites": [["Sr", "6c", 0, 0, 0.1394], ["Ca", "3a", 0, 0, 0], ["Ni", "3b", 0, 0, 0.5], ["Ni", "6c", 0, 0, 0.3317], ["Ni", "18h", 0.164, 0.836, 0.4107]], "relaxed_in": "r²SCAN", "starting_structure": "a calculated one from the Alexandria database"}, "values": {"anisotropy_constant_MJ_per_m3": 0.18, "anisotropy_energy_meV_per_magnetic_atom": 0.025, "easy_axis": "c", "direction_is_clear_of_the_k_point_error": true, "anisotropy_field_T": 2.2, "magnetic_hardness_parameter": 2.34, "bound_on_the_energy_product_kJ_per_m3": 8, "spin_magnetisation_T": 0.2, "orbital_moments_μB": {"spins along c": {"Ni1": 0.02, "Ni2": 0.038, "Ni3": 0.037}, "spins along a": {"Ni1": 0.018, "Ni2": 0.042, "Ni3": 0.033}}}, "ground_state": {"method": "r²SCAN", "program": "dft", "energy_above_hull_meV_per_atom": 62, "magnetic_order": "ferromagnetic", "kind_of_order_is_decided_in_this_method": false}, "notes_on_the_results": {"notes": ["Spin–orbit coupling is added to the collinear state by second variation. In r²SCAN the spin moments within atomic spheres are Sr −0.05, Ca −0.04, Ni1 0.22, Ni2 0.53, Ni3 0.45 μB.", "The easy axis is c. Spins at right angles to it, along a, cost 0.0246 meV per magnetic atom more, so K = 0.175 MJ/m³, to within about 0.017 from the k-points and how they are summed.", "In meV per magnetic atom, the energy along a less that along c is made of +0.0196 from spin–orbit coupling in second variation with smearing, +0.0048 from removing the smearing and +0.0002 from the dipolar fields between the atoms (without a sample's shape). Half the change in each element's spin–orbit energy is Sr −0.0006, Ca +0.0001, Ni +0.0198. That splits what two elements cause together equally between them, and would add up to the first part if second order were exact.", "Orbital moments are means over a site's atoms, projected on orthogonalised (Löwdin) atomic orbitals, in second variation, and positive where parallel to the atom's spin.", "The dipolar part is summed over the spin density of the run without spin–orbit coupling. It leaves out each atom's field on itself, taking an atom to be all the points that lie nearest to it.", "In its projected form, r²SCAN sees the spin density only along the direction that is being tested, so a tilt of the spins away from that direction has no exchange field. Symmetry lets the spins cant when they lie along some of these directions. The projected form leaves out the energy of that canting, which can exceed the whole anisotropy, and reverse its sign.", "The finest k-mesh has 2,048 points. The directions' energies are summed on it by tetrahedra, which have no smearing but converge more slowly with the k-mesh. The density, the spin and orbital moments and the elements' shares have a Gaussian smearing of 0.1 eV. The PAW data and the cutoff, of 528 eV, are the defaults of the DFT code.", "The remaining notes are on the crystal's structure and ground state.", "The magnetic order is undecided, since the lowest states are too close to rank with confidence."]}, "run_times": {"this_property": ["r²SCAN single point (12 atoms, 256 k-points, spin-polarised): 36 s on 4 vCPUs (Intel Xeon).", "NumPy and SciPy, dipolar sum over the spin density: 9 s on 4 vCPUs (Intel Xeon).", "r²SCAN single point with force-theorem magnetic anisotropy, continued from the converged state (12 atoms, 256 k-points, 2,048-point k-mesh for the non-self-consistent bands, spin-polarised): 6.9 min on 4 vCPUs (Intel Xeon).", "Together these used 31 vCPU-minutes."]}}